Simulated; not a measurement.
{"what": "The passage of one Cr atom through monolayer 1T-SnS₂ with two S vacancies, one in each face and as close as they can be.", "series": ["Metals through monolayer 1T-SnS₂ with two S vacancies, one in each face and as close as they can be (the metal changes)", "Cr through openings in monolayer 1T-SnS₂ (the opening changes)", "Cr through sheets with two chalcogen vacancies, one in each face and as close as they can be (the sheet changes)"], "method": "Plane-wave PAW DFT in our DFT code, with a smooth cutoff about 480 eV, Gaussian smearing of 0.01 eV, a dipole correction and a search for lower electronic states at each minimum and top. Structures, and every value that names no other method, are from r²SCAN+rVV10 on Γ alone, at its own lattice constant. The values of HSE06+rVV10, rev-vdW-DF2, RPBE are single points at those structures, and not their own minima or saddles. HSE06's rVV10 has our DFT code's own fitted damping. RPBE has no dispersion. Each value under energies includes the change that r²SCAN+rVV10 gave on a Γ-centred 3×3 k-mesh. The periodic cell is neutral, with one guest, and the sheet free-standing, with no substrate, metal film or field. Energies are static, with no zero-point or thermal terms, and with collinear spin and no spin–orbit coupling.", "search": "The learned potential PET-MAD-S 1.6 proposed the structures: it dropped the atom on up to ten spots of each face (or of one, where they're alike) and put it at 16 random places in the sheet, all within 3.4 Å of the defect's middle, and relaxed 13 ways through, of which 3 had their minima relaxed in DFT. The minima and tops given here were then relaxed in r²SCAN+rVV10, with every atom free and the cell fixed, the tops by a climbing elastic band. The atom was also dropped into the widest channel in r²SCAN+rVV10 itself. The path is the lowest over all those hops, which may be joined through copies by symmetry. Hops that looked far lower than the highest weren't climbed. No path was tried on which the atom stays behind in place of one of the sheet's, so a lower route may exist. The landings and the path were chosen on the coarser k-mesh. In choosing the deepest minimum, one more within 0.15 eV of the lowest was also compared on the finer one.", "lab_check": "The barriers are unchecked, as we found no measured one for a metal's passage through a known opening. Against related measurements, mostly on supported sheets or bulk crystals, r²SCAN+rVV10 missed two of our marks. Taking a top under the free atom's energy plus 0.3 eV as passable, it gave 4 of 5 reported outcomes (3 of them inferred with DFT's help), but not the only one that was blocked, Au at bilayer silica. For K on graphene it gave a binding 46% (0.46 eV) stronger, and a height just over 7% lower, than those on graphite, against marks of 25% and 7%. It met our marks on 6 bond lengths in graphene's holes (1.2% off on average; 4 are EXAFS fits of N-doped carbon powders) and on adatoms' sites and magnetism (5 of 6 right, but not Co's site).", "known_errors": "The search can miss a lower path or minimum. A second one, with other random starts and twice the effort, moved 5 of 58 random cases' barriers by over 0.1 eV: one down by 0.4 eV (53%), and four up by 8 to 14%. Another learned potential led DFT to a barrier over 0.1 eV lower in 2 of 27 (by 4 to 5%), and to such a deeper minimum in 1 of 28 (by 7% of its binding). Cells about twice as large moved 10 barriers by 0.05 eV on average (1.5% of their mean, but 45% of the smallest), and their binding energies by up to 7%, though the cases that depend most on the k-mesh weren't among them. In 4 cases VASP, on the same structures, differed by up to 0.02 eV in the barrier (at most 8%) and up to 0.13 eV in the binding energy (29% of that one).", "definitions": "A minimum counts if the guest has pulled none of the sheet's atoms from its place and lies within 4.2 Å of the defect's axis, or else only where no other was found. A landing is the lowest such one that an atom dropped from that side relaxed into, which can lie within the sheet, or at which the proposed paths stopped at over 2.0 Å from the middle on that side, if the way from there has the same top. A barrier is the path's top over that landing, so it leaves out the energy to get away again afterwards. The binding energy is the free atom's and the empty sheet's, less that of the deepest minimum that counts, which needn't lie on the path. A height is over the sheet's middle plane, as that lies about the atom. The solid metal is antiferromagnetic bcc Cr. An atom is out of its place if it has lost over half of its bonds or, except at a landing, if the guest has taken its site. Such exchanges weren't searched for, and can lie much deeper.", "empty_sheet": {"cell": "Sn16S30", "unstrained_lattice_constant_A": 3.655, "faces_are_alike": true, "widest_straight_channel_radius_to_the_nuclei_A": 2.09, "cell_moment_muB": {"r²SCAN+rVV10": 0.0, "HSE06+rVV10": 0.0, "rev-vdW-DF2": 0.0, "RPBE": 0.0}, "highest_filled_and_lowest_empty_level_from_the_upper_vacuum_eV": {"r²SCAN+rVV10": [-6.17, -5.03], "HSE06+rVV10": [-6.42, -4.85]}, "about": "This is the lowest form that was found from starts near the plain cut. One whose atoms have hopped to other sites could be lower.", "largest_move_as_the_opening_relaxed_A": 0.64}, "free_atom_moment_muB": {"r²SCAN+rVV10": 6.0, "HSE06+rVV10": 6.0, "rev-vdW-DF2": 6.0, "RPBE": 6.0}, "energies": {"barrier_from_above_eV": {"r²SCAN+rVV10": 1.74, "HSE06+rVV10": 1.45, "rev-vdW-DF2": 1.69, "RPBE": 1.55}, "binding_energy_eV": {"r²SCAN+rVV10": 3.61, "HSE06+rVV10": 3.19, "rev-vdW-DF2": 3.7, "RPBE": 3.01}, "top_over_the_free_atom_eV": {"r²SCAN+rVV10": -1.87, "HSE06+rVV10": -1.74, "rev-vdW-DF2": -2.01, "RPBE": -1.46}, "deepest_minimum_over_the_solid_metal_eV": {"r²SCAN+rVV10": 0.14}, "top_over_the_solid_metal_eV": {"r²SCAN+rVV10": 1.88}, "deepest_minimum_over_an_adatom_on_the_perfect_sheet_eV": {"r²SCAN+rVV10": -0.41, "HSE06+rVV10": -0.39, "rev-vdW-DF2": -0.1, "RPBE": -0.09}, "top_over_an_adatom_on_the_perfect_sheet_eV": {"r²SCAN+rVV10": 1.33, "HSE06+rVV10": 1.06, "rev-vdW-DF2": 1.59, "RPBE": 1.46}}, "agreement": {"barrier_from_above": "The 4 functionals span 0.29 eV (17% of r²SCAN+rVV10's value), and agree on the sign.", "binding_energy": "The 4 functionals span 0.69 eV (19% of r²SCAN+rVV10's value), and agree on the sign.", "top_over_the_free_atom": "The 4 functionals span 0.55 eV (29% of r²SCAN+rVV10's value), and agree on the sign."}, "rates": {"about": "log₁₀ of the passages a second of an atom at the upper landing, by Arrhenius's law with an assumed, and not calculated, attempt frequency of 10¹³ per second. It leaves out getting away on the far side, and the atom's leaving by easier ways.", "at_100_C": {"r²SCAN+rVV10": -10.5, "HSE06+rVV10": -6.6, "rev-vdW-DF2": -9.8, "RPBE": -7.9, "spread_in_decades": 3.9}, "at_400_C": {"r²SCAN+rVV10": 0.0, "HSE06+rVV10": 2.1, "rev-vdW-DF2": 0.3, "RPBE": 1.4, "spread_in_decades": 2.2}}, "landing_from_above": {"height_A": 1.09, "nearest_neighbours_A": {"S": [2.29, 2.29], "Sn": [2.55, 2.65, 2.65]}, "guest_hirshfeld_moment_muB": 3.05, "guest_bader_charge_e": 0.93, "sheet_bonds_opened": ["S–Sn from 2.44 to 3.00 Å"], "sheet_bonds_made": ["S–Sn from 2.97 to 2.52 Å"], "largest_move_of_a_sheet_atom_A": 0.83, "cell_moment_muB": {"r²SCAN+rVV10": 4.0, "HSE06+rVV10": 4.0, "rev-vdW-DF2": 4.0, "RPBE": 4.0}, "about_the_moments": "On the finer k-mesh r²SCAN+rVV10 gives the cell 2.0 μB, so these moments, and the splitting of any levels, come partly from the coarser one.", "highest_filled_and_lowest_empty_level_from_the_upper_vacuum_eV": {"r²SCAN+rVV10": [-5.79, -5.25], "HSE06+rVV10": [-5.96, -5.09]}}, "top_of_the_path": {"height_A": -0.18, "nearest_neighbours_A": {"S": [2.37], "Sn": [2.59, 2.62, 2.8]}, "guest_hirshfeld_moment_muB": 3.75, "guest_bader_charge_e": 0.86, "sheet_bonds_opened": ["S–Sn from 2.74 to 3.44 Å", "S–Sn from 2.54 to 3.06 Å", "S–Sn from 2.44 to 3.44 Å"], "sheet_bonds_made": ["S–Sn from 2.97 to 2.43 Å", "S–Sn from 2.97 to 2.56 Å"], "largest_move_of_a_sheet_atom_A": 2.31, "cell_moment_muB": {"r²SCAN+rVV10": 4.0, "HSE06+rVV10": 4.0, "rev-vdW-DF2": 4.0, "RPBE": 4.0}, "highest_filled_and_lowest_empty_level_from_the_upper_vacuum_eV": {"r²SCAN+rVV10": [-5.6, -5.0], "HSE06+rVV10": [-5.93, -4.83]}, "energy_of_bending_the_sheet_alone_eV": 2.74}, "lower_minimum_with_an_atom_of_the_sheet_out_of_its_place": {"under_the_deepest_that_counts_eV": 1.06, "height_A": -0.01, "from_the_axis_A": 3.23, "nearest_neighbours_A": {"S": [2.4, 2.42, 2.43, 2.46]}, "sheet_bonds_opened": ["S–Sn from 2.63 to 4.76 Å", "S–Sn from 2.54 to 4.87 Å"]}, "path": {"about": "From above to below, in r²SCAN+rVV10, without the finer mesh. Energies count from the landing from above, and the images' include the smearing's entropy.", "steps": [{"minimum_eV": 0.0, "height_A": 1.09, "nearest_neighbours_A": {"S": [2.29, 2.29], "Sn": [2.55, 2.65, 2.65]}}, {"hop": "climbed", "top_eV": 1.66, "images_height_A": [1.09, 1.21, 1.5, 0.77, 0.55, -0.18, -0.98, -0.9, -0.4], "images_eV": [0.0, 0.7, 0.95, 1.53, 1.41, 1.66, 0.52, 0.36, 0.02], "images_cell_moment_muB": [4.0, 4.0, 4.0, 4.0, 4.0, 4.0, 4.0, 4.0, 4.0], "its_dips_relaxed": [{"minimum_eV": 1.35, "height_A": 0.48, "nearest_neighbours_A": {"S": [2.41, 2.42], "Sn": [2.58, 2.66, 2.83]}}]}, {"minimum_eV": 0.02, "height_A": -0.4, "nearest_neighbours_A": {"S": [2.39, 2.41, 2.48]}}, {"hop": "climbed", "top_eV": 0.94, "images_height_A": [-0.4, -0.8, -1.06, -1.42, -1.0, -1.07, -1.09], "images_eV": [0.02, 0.28, 0.42, 0.94, 0.16, 0.16, 0.0], "images_cell_moment_muB": [4.0, 4.0, 4.0, 4.0, 4.0, 4.0, 4.0]}, {"minimum_eV": 0.0, "height_A": -1.09, "nearest_neighbours_A": {"S": [2.29, 2.29], "Sn": [2.55, 2.65, 2.65]}}], "crosses_this_far_from_the_axis_A": 0.4, "higher_paths_tops_eV": [2.09, 2.3]}, "structures": {"about": "Cartesian positions in Å, from r²SCAN+rVV10, of the guest and of 24 of the sheet's atoms about its way.", "cell": [[14.62, 0.0, 0.0], [-7.31, 12.662, 0.0], [0.0, 0.0, 17.0]], "empty": ["Sn -0.93 1.43 -0.62", "Sn -2.73 4.71 -0.12", "S -0.83 3.43 1.08", "S -2.94 2.68 -1.66", "Sn 2.73 -4.71 0.12", "Sn 0.93 -1.43 0.62", "S 2.94 -2.68 1.66", "S 0.83 -3.43 -1.08", "Sn 2.96 1.70 -0.58", "S 4.48 0.63 1.28", "S 2.75 -0.53 -1.54", "Sn 0.91 4.70 -0.26", "S 2.71 3.53 1.17", "S 1.10 2.77 -1.89", "Sn 4.54 -1.55 -0.04", "S -4.83 -2.78 1.72", "Sn -4.54 1.55 0.04", "S -2.75 0.53 1.54", "S -4.48 -0.63 -1.28", "S -4.50 3.69 1.45", "Sn -0.91 -4.70 0.26", "Sn -2.96 -1.70 0.58", "S -1.10 -2.77 1.89", "S -2.71 -3.53 -1.17"], "landing_from_above": ["Cr -1.05 -0.61 1.11", "Sn -0.84 1.73 -0.12", "Sn -2.75 4.76 0.04", "S -0.85 3.69 1.44", "S -2.76 2.61 -1.42", "Sn 2.75 -4.76 0.04", "Sn 1.08 -1.59 -0.12", "S 2.77 -2.59 1.44", "S 0.88 -3.70 -1.42", "Sn 2.81 1.63 -0.16", "S 4.58 0.51 1.42", "S 2.82 -0.57 -1.63", "Sn 0.94 4.77 -0.06", "S 2.73 3.71 1.42", "S 0.91 2.72 -1.63", "Sn 4.60 -1.57 -0.06", "S -4.59 -2.65 1.36", "Sn -4.52 1.55 0.17", "S -2.94 0.47 1.84", "S -4.65 -0.45 -1.53", "S -4.54 3.73 1.55", "Sn -0.92 -4.69 0.17", "Sn -2.93 -1.69 -0.24", "S -1.07 -2.78 1.84", "S -2.72 -3.80 -1.53"], "top_of_the_path": ["Cr -0.40 0.08 -0.22", "Sn -1.39 1.66 1.63", "Sn -2.80 4.74 0.33", "S -0.97 4.08 2.08", "S -2.56 2.40 -0.63", "Sn 2.81 -4.81 -0.28", "Sn 1.20 -1.76 -1.12", "S 2.68 -2.50 0.82", "S 1.03 -4.03 -1.98", "Sn 2.95 1.52 -0.67", "S 4.35 0.49 1.07", "S 3.18 -0.56 -2.21", "Sn 0.91 4.71 0.31", "S 2.80 3.50 1.29", "S 0.65 2.01 -1.11", "Sn 4.69 -1.67 -0.43", "S -4.49 -2.59 1.47", "Sn -4.71 1.61 0.51", "S -3.48 0.77 2.50", "S -4.71 -0.27 -1.25", "S -4.78 3.89 1.71", "Sn -0.88 -4.62 -0.13", "Sn -2.71 -1.48 0.01", "S -0.56 -2.56 1.21", "S -2.75 -3.59 -1.53"]}, "run_times": ["relaxation with r²SCAN+rVV10 in our DFT code (3 atoms): 7 s on 8 vCPUs (AMD EPYC).", "starting structures, relaxed by the learned potential PET-MAD-S 1.6 (46 atoms): 40 s on 4 vCPUs (AMD EPYC).", "r²SCAN+rVV10 relaxations in our DFT code, with searches for lower electronic states, 42 runs (46 to 47 atoms): 23 to 821 s each on 16 vCPUs (AMD EPYC, AMD EPYC 9755, Intel Xeon).", "a search for resting places and paths, by the learned potential PET-MAD-S 1.6 (47 atoms): 1,009 s on 8 vCPUs (AMD EPYC).", "r²SCAN+rVV10 climbing elastic band in our DFT code, with a search for lower electronic states at its top, 12 runs (47 atoms): 540 to 2,199 s each on 16 vCPUs (AMD EPYC, Intel Xeon).", "single points in our DFT code, with searches for lower electronic states, by r²SCAN+rVV10, rev-vdW-DF2, RPBE, 5 runs (1 to 47 atoms): 35 to 627 s each on 16 vCPUs (AMD EPYC, Intel Xeon).", "HSE06+rVV10 single point in our DFT code, started from r²SCAN+rVV10's, with searches for lower electronic states, 2 runs (47 atoms): 20 to 35 s each on one H100.", "single points in our DFT code, with searches for lower electronic states, by r²SCAN+rVV10 (46 atoms): 167 s on 16 vCPUs (Intel Xeon).", "HSE06+rVV10 single point in our DFT code, started from r²SCAN+rVV10's, with searches for lower electronic states, 2 runs (1 to 46 atoms): 17 to 20 s each on one H200.", "r²SCAN+rVV10 relaxation of the solid metal in our DFT code (2 atoms): 10 s on 8 vCPUs (AMD EPYC)."]}